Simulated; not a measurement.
{"formula": "W2MoSe2S4", "space_group": "P3m1", "property": "band gap under pressure", "method": {"name": "r²SCAN+rVV10, from cells of slightly less and more volume with the shape and atoms relaxed, at 0 K", "program": "dft", "known_error": "In our tests of r²SCAN on nine mostly stiff crystals without moments, the gap's dE/d ln V was on average 1.0 eV from the measured one and its dE/dP 7 meV per GPa, though a soft crystal's error per GPa can be many times that."}, "notes": ["Its molecules, chains or layers are only weakly bound to one another, so the modulus, and any slope per GPa, is rough.", "The slopes leave out spin–orbit coupling, which can change them.", "The remaining notes are on the crystal's structure and ground state.", "With spin–orbit coupling a gap in r²SCAN+rVV10 is usually too narrow, so it needn't be nearer the real one than the gap without."], "caution": "Some of these results are doubtful; see the notes after them.", "structure": {"cell": {"a": 3.212, "c": 19.625}, "sites": [["W", "1a", 0, 0, 0], ["W", "1a", 0, 0, 0.3575], ["Mo", "1b", "1/3", "2/3", 0.6734], ["Se", "1b", "1/3", "2/3", 0.0865], ["Se", "1b", "1/3", "2/3", 0.9135], ["S", "1a", 0, 0, 0.5948], ["S", "1a", 0, 0, 0.752], ["S", "1b", "1/3", "2/3", 0.2786], ["S", "1b", "1/3", "2/3", 0.4364]], "relaxed_in": "r²SCAN+rVV10", "starting_structure": "a calculated one from the Alexandria database"}, "values": {"gap_slope_with_pressure_meV_per_GPa": null, "gap_slope_with_log_volume_eV": null, "least_direct_gap_slope_with_log_volume_eV": -1.87, "hydrostatic_bulk_modulus_GPa": 36.0}, "ground_state": {"method": "r²SCAN+rVV10", "program": "dft", "energy_above_hull_meV_per_atom": 41, "band_gap_eV": 0.75, "band_gap_with_spin_orbit_eV": 0.52, "magnetic_order": "none"}, "notes_on_the_results": {"notes": ["With 2% less and more volume (steps of 0.02 in ln V), and the shape and atoms relaxed, the pressure changes by +0.84 and −0.60 GPa, which is a bulk modulus of 36.0 GPa. Each 1% of volume changes a by 0.11% and c by 0.78%.", "The r²SCAN+rVV10 gap changes by +10 meV when squeezed and by −37 meV when stretched. Those make no single slope, as the top of the valence bands moves to another k-point when squeezed. The squeezed side alone gives a dE/d ln V of −0.52 eV and the stretched side −1.86, and neither counts as a result.", "The least direct gap changes by +38 meV when squeezed and by −37 meV when stretched, so its dE/d ln V is −1.87 eV and its dE/dP is 52.0 meV per GPa.", "Its elastic constants didn't settle whether the structure is mechanically stable, and these results are for it with its symmetry kept.", "The remaining notes are on the crystal's structure and ground state.", "Another structure of this formula, one from the Materials Project in space group P-6m2, lies 6 meV per atom below the crystal.", "At its size, the gap in r²SCAN+rVV10 is typically 20 to 40% too narrow, by our tests, and can be under half the real one."]}, "run_times": {"this_property": ["r²SCAN+rVV10 relaxation in a fixed cell, 7 runs (9 atoms, 288 k-points): from 12 s (2 steps) to 37 s (4 steps) on 16 vCPUs, summing to 2.7 min.", "r²SCAN+rVV10 single point with band energies, 3 runs (9 atoms, 200 k-points, bands at 28 k-points): 29 s each on 4 vCPUs (Intel Xeon), summing to 87 s.", "Together these used 48 vCPU-minutes."]}}